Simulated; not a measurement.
{"formula": "ZrNi", "space_group": "Cmcm", "property": "relaxed structure and ground state", "method": {"name": "rev-vdW-DF2", "program": "VASP 6.6.1", "in_general": "The crystal is relaxed with density functional theory in VASP, a plane-wave PAW code, using rev-vdW-DF2, a nonlocal van der Waals functional, with spin. DFT starts from a learned potential's guess (PET-MAD or PET-OMat) where that lies near the starting structure, and from the starting structure too where the guess goes far. A few collinear magnetic orders are tried wherever a moment survives, and the relaxation keeps the starting symmetry unless such an order lowers it. All this is at 0 K, for perfectly ordered crystals, without zero-point energy, spin–orbit coupling or a Hubbard U. VASP gives the energies, forces and stresses, and our own optimiser moves the atoms and the cell, with the stress corrected for the finite cutoff."}, "structure": {"cell": {"a": 3.29, "b": 9.928, "c": 4.039}, "sites": [["Zr", "4c", 0, 0.139, 0.25], ["Ni", "4c", 0, 0.4162, 0.25]], "relaxed_in": "rev-vdW-DF2", "starting_structure": "a measured one from the Crystallography Open Database", "before_relaxation": {"space_group": "Cmcm", "cell": {"a": 3.268, "b": 9.937, "c": 4.101}, "sites": [["Zr", "4c", 0, 0.1391, 0.25], ["Ni", "4c", 0, 0.4183, 0.25]]}}, "values": {"volume_Å3_per_atom": 16.49, "density_g_per_cm3": 7.55, "formation_energy_eV_per_atom": -0.503, "band_gap_eV": 0.0, "magnetic_order": "none"}, "measured": ["Measured at an unlisted temperature: a = 3.268 Å, b = 9.937 Å and c = 4.101 Å (Kirkpatrick et al., Acta Crystallographica 15, 252, 1962; COD 2310219). The relaxed volume is 0.9% smaller. In the measured cell, the relaxed fractional coordinates put every atom within 0.03 Å of its measured place."], "notes_on_the_results": {"notes": ["Relaxed ZrNi: space group Cmcm, 4 atoms in the primitive cell, 16.49 Å³ per atom, 7.55 g/cm³", "Neighbours: Zr has 7 Ni (4 at 2.66, 1 at 2.75 and 2 at 2.76 Å) and 8 Zr (2 at 3.29, 4 at 3.41 and 2 at 3.42 Å). Ni has 2 Ni at 2.62 Å and 7 Zr (4 at 2.66, 1 at 2.75 and 2 at 2.76 Å).", "Formation energy: −0.503 eV per atom, from hcp Zr (space group P6_3/mmc) and ferromagnetic fcc Ni (space group Fm-3m).", "Magnetism: no moments. No lower state came from starting with parallel or opposed spins.", "Band gap (rev-vdW-DF2): none, so it is a metal. The density of states at the Fermi level, averaged over about 0.1 eV, is 0.64 per eV per atom."]}, "run_times": {"this_calculation": ["VASP, rev-vdW-DF2 single point, 11 runs (light settings): from 29 s (4 atoms, 72 k-points, spin-polarised) to 3.4 min (8 atoms, 192 k-points, spin-polarised) on 16 vCPUs, summing to 17 min.", "The learned potential PET-OMat, finite-difference Hessian to precondition DFT's relaxation, 2 runs (4 atoms): 11 to 12 s each on 4 vCPUs (Intel Xeon).", "VASP, rev-vdW-DF2 relaxation, 2 runs (4 atoms, 4 steps): 2.8 min (270 k-points) and 8.1 min (1,728 k-points) on 16 vCPUs (AMD EPYC).", "VASP, rev-vdW-DF2 single point with band energies (4 atoms, 648 k-points, bands at 268 k-points): 2.5 min on 16 vCPUs (Intel Xeon).", "Together these used 8.1 vCPU-hours."]}}